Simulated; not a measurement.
{"formula": "La8In2Sn", "space_group": "Immm", "property": "relaxed structure and formation energy", "method": {"name": "r²SCAN", "program": "dft", "known_error": "On alloys and other crystals with few anions or none in our tests, it missed measured formation enthalpies by 0.05 eV per atom and volumes by 1.5% on average. Its competing phases and elements may have used any of our builds. Put on one zero, their energies agreed within 0.13 meV per atom in nine of ten, but about one magnetic run in fifty ended in another state."}, "notes": ["The values with spin–orbit coupling rest on a further run, with no atom moved and the spins started along c. All the others leave it out.", "The hull is built from a list of measured and predicted phases of these elements, in the same method. Most of those were relaxed by a learned potential and then loosely by DFT, which in a few left the potential's cell as it was.", "The states at the Fermi level are averaged over about 0.1 eV.", "A label such as La1 counts that element's sites, in the structure's order.", "The formation energy is relative to double hcp La, tetragonal In and grey Sn.", "Our list of phases has no other structure of this formula, so none was compared.", "r²SCAN puts grey tin, the reference for Sn, about 0.1 eV per atom too far below white tin, the metal (against the real difference in Mehl et al., arXiv:2010.07168). So a metal's formation energy can be about 0.1 eV too high for each Sn atom, as our fit to measured intermetallics also finds, with a wide scatter. That changes its energy above the hull only where elemental Sn is a competing phase.", "r²SCAN can give a metal moments that are too large, or that the real one lacks, and can choose the wrong order."], "values": {"formation_energy_eV_per_atom": -0.408, "energy_above_hull_meV_per_atom": 79, "cohesive_energy_eV_per_atom": 4.0, "band_gap_eV": 0.0, "states_at_fermi_level_per_eV_per_atom": 0.97, "unenhanced_sommerfeld_coefficient_mJ_per_K2_per_mol_of_atoms": 2.28, "density_g_per_cm3": 6.5, "volume_Å3_per_atom": 33.87, "magnetic_order": "antiferromagnetic", "kind_of_order_is_decided_in_this_method": true, "net_moment_μB_per_formula_unit": 0.0, "formation_energy_with_spin_orbit_eV_per_atom": -0.409, "band_gap_with_spin_orbit_eV": 0.0, "states_at_fermi_level_with_spin_orbit_per_eV_per_atom": 0.96, "dimensions_of_bonding": 3, "is_polar": false, "nearest_neighbours_Å": {"La–In": 3.38, "La–La": 3.39, "La–Sn": 3.44}, "neighbours": {"La1": "7 La (2 at 3.39, 1 at 3.42 and 4 at 3.66 Å), 2 In at 3.53 Å and 2 Sn at 3.77 Å", "La2": "8 La (2 at 3.39, 4 at 3.62 and 2 at 3.88 Å), 2 Sn at 3.44 Å and 2 In at 3.84 Å", "La3": "3 In (2 at 3.38 and 1 at 3.41 Å), 1 Sn at 3.44 Å and 8 La at 3.62 to 4.08 Å", "In": "10 La at 3.38 to 3.84 Å", "Sn": "12 La (8 at 3.44 and 4 at 3.77 Å) [cuboctahedron]"}, "lowest_mixture_of_other_formulas": [{"formula": "La3In", "space_group": "P6_3/mmc", "share_of_atoms": 0.727, "formation_energy_eV_per_atom": -0.392, "structure_is_by_analogy": true}, {"formula": "La5Sn3", "space_group": "I4/mcm", "share_of_atoms": 0.182, "formation_energy_eV_per_atom": -0.832, "structure_is_from": "the Materials Project"}, {"formula": "La3Sn", "space_group": "Pm-3m", "share_of_atoms": 0.091, "formation_energy_eV_per_atom": -0.556, "structure_is_from": "the Materials Project"}], "energy_above_that_mixture_meV_per_atom": 79}, "structure": {"cell": {"a": 5.386, "b": 8.684, "c": 15.932}, "sites": [["La", "4g", 0, 0.3031, 0], ["La", "4i", 0, 0, 0.1343], ["La", "8l", 0, 0.2235, 0.3453], ["In", "4j", 0.5, 0, 0.3065], ["Sn", "2b", 0, 0.5, 0.5]], "relaxed_in": "r²SCAN", "before_relaxation": {"source": "a calculated one from the Alexandria database", "space_group": "Immm", "cell": {"a": 5.475, "b": 8.522, "c": 15.731}, "sites": [["La", "4g", 0, 0.2969, 0], ["La", "4i", 0, 0, 0.1316], ["La", "8l", 0, 0.2224, 0.3455], ["In", "4j", 0.5, 0, 0.3078], ["Sn", "2b", 0, 0.5, 0.5]]}}, "notes_on_the_results": {"notes": ["DFT reaches this structure both by itself and after a learned potential has taken the relaxation's first steps. No distortion of lower symmetry was looked for, except any that an order of spins or orbitals brings, so the crystal may be unstable against one.", "The La₃In in the mixture lies 6 meV per atom below a measured form, which is in space group Pm-3m (COD 1538828)."]}, "run_times": {"relaxation_and_ground_state": ["The learned potential PET-MAD, first guess at the structure, which DFT may not use (11 atoms): 16 s on 4 vCPUs (Intel Xeon).", "r²SCAN single point, 7 runs (11 atoms): from 22 s (96 k-points, light settings) to 2.8 min (96 k-points, spin-polarised, light settings) on 4 vCPUs (Intel Xeon), summing to 11 min.", "r²SCAN single point, 19 runs (spin-polarised): from 24 s (22 atoms, 48 k-points, light settings) to 4.9 min (44 atoms, 48 k-points, light settings) on 16 vCPUs (Intel Xeon), summing to 25 min.", "r²SCAN relaxation, 3 runs (11 atoms, spin-polarised): from 48 s (48 k-points, 5 steps) to 80 s (120 k-points, 8 steps) on 16 vCPUs (Intel Xeon), summing to 3.1 min.", "r²SCAN single point with band energies (22 atoms, 162 k-points, bands at 96 k-points, spin-polarised): 5.9 min on 16 vCPUs (Intel Xeon).", "r²SCAN single point with density of states (22 atoms, 36 k-points, 288-point k-mesh for the density of states, spin-polarised): 2.0 min on 16 vCPUs (Intel Xeon).", "r²SCAN+SOC single point with density of states (22 atoms, 36 k-points, 288-point k-mesh for the density of states): 20 min on 16 vCPUs (Intel Xeon).", "Together these used 16 vCPU-hours."]}}